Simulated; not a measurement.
{"formula": "Pt2CuAl", "space_group": "P4/mmm", "property": "Seebeck coefficient against doping and temperature", "of": {"carriers": "electrons"}, "method": {"name": "Boltzmann equation at a constant relaxation time, on r²SCAN's bands with spin–orbit coupling", "program": "The DFT code and BoltzTraP2 26.3.1", "known_error": "In our tests on six undoped semimetals at 300 K, it had the wrong sign in four, and missed the measured coefficients by 9 to 177 μV/K. In later tests with the DFT code on ScAs and WSi₂, whose bands overlap by over 1 eV, it had the right signs, and missed their small coefficients by up to 7 μV/K. Our only test on a doped crystal whose bands overlap by over 0.1 eV in r²SCAN was Cu₃SbSe₄, which is really a semiconductor, and there it missed measured coefficients by up to 340 μV/K."}, "notes": ["Each mass is that of one parabolic band with as many electrons and the same conductivity or Seebeck coefficient. Those are of the electrons alone, and count the undoped crystal's own among them.", "The values without an axis are for grains of all orientations side by side.", "While one sign of carrier conducts, the coefficient depends on how the relaxation time changes with energy, and not on its length. The second set of values has scattering in proportion to the density of states, which in doped crystals missed measurements by more, nearly always falling short, and sometimes had the wrong sign. Among undoped semimetals it had the measured sign in CoSi, NbP, NbAs, TaAs and ScAs, but on r²SCAN's bands not in Fe₂VAl.", "Doping only moves the Fermi level in the static crystal's bands, which is crude at 10²¹ per cm³. Phonon drag and polarons are left out, and whether the crystal can be so doped or so heated isn't calculated.", "The remaining notes are on the crystal's structure and ground state.", "A real form can lie above another if it is made at high pressure or temperature. DFT can also misrank two forms, as r²SCAN puts rutile above anatase, and hcp Co above bcc."], "caution": "Some of these results are doubtful; see the notes after them.", "values": {"net_doping_per_cm3": [1e+18, 1e+19, 1e+20, 1e+21], "seebeck_coefficient_microvolt_per_K": {"300 K": [6, 6, 6, 5], "600 K": [10, 10, 10, 9], "900 K": [13, 13, 13, 11]}, "seebeck_coefficient_with_scattering_by_density_of_states_microvolt_per_K": {"300 K": [6, 6, 7, 11], "600 K": [11, 11, 12, 14], "900 K": [12, 12, 12, 13]}, "seebeck_coefficient_by_axis_microvolt_per_K": {"a": {"300 K": [9, 9, 9, 10], "600 K": [17, 17, 18, 18], "900 K": [22, 22, 22, 21]}, "c": {"300 K": [2, 2, 2, 0], "600 K": [3, 3, 3, 1], "900 K": [3, 3, 3, 1]}}, "conductivity_over_relaxation_time_1e18_per_ohm_m_s": {"300 K": [350, 350, 340, 330], "600 K": [350, 350, 350, 330], "900 K": [350, 350, 350, 340]}, "conductivity_over_relaxation_time_by_axis_1e18_per_ohm_m_s": {"a": {"300 K": [270, 270, 270, 240], "600 K": [270, 270, 270, 250], "900 K": [270, 270, 270, 250]}, "c": {"300 K": [500, 500, 500, 500], "600 K": [500, 500, 500, 500], "900 K": [510, 510, 510, 500]}}, "undoped_seebeck_coefficient_microvolt_per_K": {"300 K": 6, "600 K": 10, "900 K": 13}, "undoped_seebeck_coefficient_with_scattering_by_density_of_states_microvolt_per_K": {"300 K": 6, "600 K": 11, "900 K": 12}, "undoped_seebeck_coefficient_by_axis_microvolt_per_K": {"a": {"300 K": 9, "600 K": 17, "900 K": 22}, "c": {"300 K": 2, "600 K": 3, "900 K": 3}}, "undoped_conductivity_over_relaxation_time_1e18_per_ohm_m_s": {"300 K": 350, "600 K": 350, "900 K": 350}, "undoped_conductivity_over_relaxation_time_by_axis_1e18_per_ohm_m_s": {"a": {"300 K": 270, "600 K": 270, "900 K": 270}, "c": {"300 K": 500, "600 K": 500, "900 K": 510}}, "undoped_carriers_of_each_sign_per_cm3": {"300 K": 2e+21, "600 K": 2e+21, "900 K": 2.1e+21}, "fermi_level_above_the_conduction_band_bottom_eV": {"300 K": [0.63, 0.63, 0.64, 0.7], "600 K": [0.63, 0.63, 0.63, 0.7], "900 K": [0.63, 0.63, 0.63, 0.7]}, "conductivity_mass_in_electron_masses": {"300 K": [0.49, 0.49, 0.49, 0.49], "600 K": [0.49, 0.49, 0.49, 0.49], "900 K": [0.49, 0.49, 0.49, 0.5]}, "seebeck_mass_in_electron_masses": {"300 K": [1.0, 1.0, 1.0, 1.2], "600 K": [1.1, 1.1, 1.1, 1.2], "900 K": [1.1, 1.1, 1.1, 1.2]}, "overlap_of_these_bands_eV": 1.04}, "structure": {"cell": {"a": 3.966, "c": 3.497}, "sites": [["Pt", "2e", 0, 0.5, 0.5], ["Cu", "1a", 0, 0, 0], ["Al", "1c", 0.5, 0.5, 0]], "relaxed_in": "r²SCAN", "starting_structure": "a calculated one from the Materials Project"}, "ground_state": {"method": "r²SCAN", "program": "dft", "energy_above_hull_meV_per_atom": 12, "magnetic_order": "none"}, "notes_on_the_results": {"notes": ["The undoped crystal's own electrons and holes change the coefficient by 10 μV/K or more up to 10²¹ per cm³ at 300 K, up to 10²¹ at 600 K and up to 10²¹ at 900 K, and the second set's often at heavier doping and lower temperature too. Those values, of which some even have their sign reversed, hang on the overlap, and on giving electrons and holes the same relaxation time.", "The bands have an overlap of 1.04 eV, against an overlap of 1.13 eV without spin–orbit coupling. A narrow gap or an overlap can change much with the method, and these results with it.", "Within 0.3 eV of their bottom, the conduction bands have minima at A (one valley) and at A (one valley, 0.03 eV higher). Valleys with a barrier of under 15 meV between them count as one.", "BoltzTraP2 interpolated the bands from 852 k-points that symmetry leaves distinct, and misses further points in and around the overlap by about 3 meV.", "If the real crystal has a gap, even HSE06 may leave it too narrow or closed, since the structure was relaxed without one, which can move the bonds that set it.", "The undoped values hang on the overlap, and the coefficient above all on the assumption that electrons and holes have the same relaxation time.", "No doping that was calculated gives the coefficient the carriers' own sign, so they have no power factor.", "The remaining notes are on the crystal's structure and ground state.", "The crystal lies 12 meV per atom above another structure of this formula, one from Alexandria in space group I4/mmm."]}, "run_times": {"this_property": ["r²SCAN+SOC single point with band energies, 4 runs (4 atoms, 896 k-points): from 11 s (bands at 289 k-points) to 15 s (bands at 262 k-points) on 16 vCPUs (AMD EPYC), summing to 52 s.", "BoltzTraP2, band interpolation and Boltzmann transport (4 atoms, 7 bands, 852 irreducible k-points): 53 s on 4 vCPUs (AMD EPYC).", "BoltzTraP2, band interpolation and search for valleys (4 atoms, 7 bands, 852 irreducible k-points): 50 s on 4 vCPUs (AMD EPYC).", "Together these used 21 vCPU-minutes."]}}